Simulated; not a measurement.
{"formula": "La6YAl2", "space_group": "C2/m", "property": "relaxed structure and formation energy", "method": {"name": "r²SCAN", "program": "dft", "known_error": "On alloys and other crystals with few anions or none in our tests, it missed measured formation enthalpies by 0.05 eV per atom and volumes by 1.5% on average. Its competing phases and elements may have used any of our builds. Put on one zero, their energies agreed within 0.13 meV per atom in nine of ten, but about one magnetic run in fifty ended in another state."}, "notes": ["A learned potential took the relaxation's first steps, and DFT finished it. No distortion of lower symmetry was looked for, except any that an order of spins or orbitals brings, so the crystal may be unstable against one.", "The hull is built from a list of measured and predicted phases of these elements, in the same method. Most of those were relaxed by a learned potential and then loosely by DFT, which in a few left the potential's cell as it was.", "In our tests the cohesive energies of 22 transition metals missed by 0.4 eV per atom on average, and a compound carries its elements' errors in proportion.", "The states at the Fermi level are averaged over about 0.1 eV.", "A label such as La1 counts that element's sites, in the structure's order.", "The formation energy is relative to double hcp La, hcp Y (ferromagnetic in r²SCAN, unlike the real metal; the moments lower that metal by about 40 meV per Y atom) and fcc Al.", "Our list of phases has no other structure of this formula, so none was compared."], "caution": "Some of these results are doubtful; see the notes after them.", "structure": {"cell": {"a": 13.381, "b": 3.853, "c": 12.123, "beta": 108.16}, "sites": [["La", "4i", 0.0338, 0, 0.3287], ["La", "4i", 0.3049, 0, 0.3957], ["La", "4i", 0.3199, 0, 0.1243], ["Y", "2a", 0, 0, 0], ["Al", "4i", 0.3548, 0, 0.8182]], "relaxed_in": "r²SCAN", "before_relaxation": {"source": "a calculated one from the Alexandria database", "space_group": "C2/m", "cell": {"a": 13.258, "b": 3.841, "c": 12.006, "beta": 108.52}, "sites": [["La", "4i", 0.0307, 0, 0.3278], ["La", "4i", 0.3066, 0, 0.4012], ["La", "4i", 0.3194, 0, 0.1231], ["Y", "2a", 0, 0, 0], ["Al", "4i", 0.3527, 0, 0.8134]]}}, "values": {"formation_energy_eV_per_atom": -0.184, "energy_above_hull_meV_per_atom": 46, "cohesive_energy_eV_per_atom": 4.06, "band_gap_eV": 0.0, "states_at_fermi_level_per_eV_per_atom": 0.86, "unenhanced_sommerfeld_coefficient_mJ_per_K2_per_mol_of_atoms": 2.04, "density_g_per_cm3": 5.46, "volume_Å3_per_atom": 32.99, "magnetic_order": "antiferromagnetic", "kind_of_order_is_decided_in_this_method": false, "net_moment_μB_per_formula_unit": 0.0, "dimensions_of_bonding": 3, "is_polar": false, "nearest_neighbours_Å": {"Y–Al": 3.11, "La–Al": 3.27, "La–La": 3.36}, "neighbours": {"La1": "2 Al at 3.28 Å, 9 La at 3.46 to 3.91 Å and 1 Y at 3.87 Å [distorted anticuboctahedron]", "La2": "10 La at 3.36 to 3.91 Å and 2 Al at 3.40 Å [anticuboctahedron]", "La3": "3 Al (2 at 3.27 and 1 at 3.88 Å), 7 La at 3.36 to 3.85 Å and 2 Y at 3.75 Å", "Y": "4 Al at 3.11 Å, 6 La (4 at 3.75 and 2 at 3.87 Å) and 2 Y at 3.85 Å", "Al": "2 Y at 3.11 Å, 7 La (6 at 3.27 to 3.40 and 1 at 3.88 Å) and 2 Al at 3.85 Å"}, "lowest_mixture_of_other_formulas": [{"formula": "La3Al", "space_group": "P6_3/mmc", "share_of_atoms": 0.889, "formation_energy_eV_per_atom": -0.259, "structure_is_from": "the Materials Project"}, {"formula": "Y", "share_of_atoms": 0.111}], "energy_above_that_mixture_meV_per_atom": 46}, "notes_on_the_results": {"notes": ["The magnetic order is undecided, since the lowest states are too close to rank with confidence. DFT often gives a metal weak moments that the real one lacks, so this one's may not be real."]}, "run_times": {"relaxation_and_ground_state": ["The learned potential PET-MAD, first guess at the structure, which DFT may not use (9 atoms): 12 s on 4 vCPUs (AMD EPYC).", "r²SCAN single point, 2 runs (9 atoms): 21 s (135 k-points, light settings) and 37 s (36 k-points, spin-polarised) on 4 vCPUs (AMD EPYC).", "r²SCAN single point, 16 runs (spin-polarised): from 19 s (9 atoms, 135 k-points, light settings) to 71 s (18 atoms, 192 k-points) on 16 vCPUs (AMD EPYC), summing to 8.7 min.", "r²SCAN relaxation, 2 runs (spin-polarised): 79 s (9 atoms, 144 k-points, 9 steps) and 1.7 min (18 atoms, 192 k-points, 5 steps) on 16 vCPUs (AMD EPYC).", "r²SCAN single point with band energies (18 atoms, 192 k-points, bands at 138 k-points, spin-polarised): 2.4 min on 16 vCPUs (AMD EPYC).", "Together these used 3.8 vCPU-hours."]}}